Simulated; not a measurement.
{"formula": "C21H14BrClN2", "space_group": "P-1", "property": "point defect", "of": {"defect": "N vacancy", "site_is_one_of": [["N", "2i", 0.0638, 0.4891, 0.2677], ["N", "2i", 0.2101, 0.4768, 0.3294]]}, "method": {"name": "r²SCAN+rVV10 supercell at one k-point, searched from several starting structures in PBEsol, corrected for its size, and set against HSE06's band edges", "program": "VASP 6.6.1, with our DFT code for the band edges and the permittivity, and pydefect 0.10.1 for the correction", "known_error": "Seven anion vacancies' levels were 0.6 eV from measured ones on average; formation energies were 0.5 eV off for Schottky and Frenkel pairs, nearly all in halides, and a like calculation of neutral oxygen vacancies was 0.8 eV off."}, "notes": ["Charges from +3 to −1 were calculated, in a supercell of 156 atoms whose images lie 10.3 Å apart. There, at one mean-value k-point, away from Γ, VASP relaxed 15 defect structures with PBEsol, and then, with r²SCAN+rVV10, the best at each charge that the defect held. A relaxation stops, often at its first step in the second functional, once it is predicted to gain under 4 meV more in the first or 8 meV in the second, and that gain is counted. One that runs out of steps may have up to 50 meV left. The size correction (after Kumagai and Oba) uses a static permittivity of 2.6 to 4.2 by axis.", "The remaining notes are on the crystal's structure and ground state.", "In a crystal of molecules, the gap in r²SCAN+rVV10 was typically 35 to 45% narrower than by G₀W₀ in our tests."], "caution": "Some of these results are doubtful; see the notes after them.", "values": {"stable_charges": null, "transition_levels": null, "formation_energy_with_fermi_level_at_valence_band_top_eV": null, "formation_energy_with_fermi_level_in_mid_gap_eV": null}, "structure": {"cell": {"a": 5.809, "b": 8.802, "c": 16.182, "alpha": 85.43, "beta": 85.9, "gamma": 87.03}, "sites": [["C", "2i", 0.0049, 0.2645, 0.3325], ["C", "2i", 0.026, 0.6347, 0.2248], ["C", "2i", 0.0442, 0.0752, 0.851], ["C", "2i", 0.0648, 0.6368, 0.7327], ["C", "2i", 0.1664, 0.8447, 0.1353], ["C", "2i", 0.1757, 0.3395, 0.3689], ["C", "2i", 0.1865, 0.2877, 0.762], ["C", "2i", 0.19, 0.6022, 0.8778], ["C", "2i", 0.2029, 0.6991, 0.1734], ["C", "2i", 0.2205, 0.142, 0.8], ["C", "2i", 0.2253, 0.6608, 0.7952], ["C", "2i", 0.2276, 0.1691, 0.4968], ["C", "2i", 0.3092, 0.2844, 0.4392], ["C", "2i", 0.3352, 0.6365, 0.9375], ["C", "2i", 0.3536, 0.1161, 0.5635], ["C", "2i", 0.352, 0.7053, 0.4825], ["C", "2i", 0.413, 0.7529, 0.7735], ["C", "2i", 0.4392, 0.2132, 0.1676], ["C", "2i", 0.4362, 0.8213, 0.4272], ["C", "2i", 0.4813, 0.2709, 0.0858], ["C", "2i", 0.4795, 0.6538, 0.5493], ["H", "2i", 0.0509, 0.8496, 0.6519], ["H", "2i", 0.0446, 0.5322, 0.8965], ["H", "2i", 0.0719, 0.9614, 0.8807], ["H", "2i", 0.0626, 0.1214, 0.4896], ["H", "2i", 0.1906, 0.6555, 0.4728], ["H", "2i", 0.3028, 0.8957, 0.0947], ["H", "2i", 0.3031, 0.5937, 1.0017], ["H", "2i", 0.322, 0.3402, 0.7215], ["H", "2i", 0.2911, 0.0265, 0.6079], ["H", "2i", 0.2942, 0.1422, 0.1853], ["H", "2i", 0.3671, 0.636, 0.1644], ["H", "2i", 0.3851, 0.0808, 0.7896], ["H", "2i", 0.4154, 0.564, 0.5932], ["H", "2i", 0.4448, 0.7981, 0.7097], ["N", "2i", 0.0638, 0.4891, 0.2677], ["N", "2i", 0.2101, 0.4768, 0.3294], ["Br", "2i", 0.2896, 0.2184, 0.0029], ["Cl", "2i", 0.2735, 0.8916, 0.3454]], "relaxed_in": "r²SCAN+rVV10", "starting_structure": "a measured one from the Crystallography Open Database"}, "ground_state": {"method": "r²SCAN+rVV10", "program": "our DFT code", "energy_above_hull_meV_per_atom": 283, "magnetic_order": "none"}, "notes_on_the_results": {"notes": ["The band edges are HSE06's, by our DFT code, 4.0 eV apart. Aligned by the mean electrostatic potential, HSE06's valence-band top lies 0.35 eV below r²SCAN+rVV10's, and its conduction-band bottom 0.36 eV above r²SCAN+rVV10's, whose gap is 3.30 eV with the supercell's settings. Unless it is said below, a deep level stays put while those edges move, so its depth changes by that edge's shift.", "The defect's levels aren't settled, since at a charge of +3 the whole cell rearranged.", "The study goes on without counting those runs of the defect, so none of the numbers below is settled. That leaves no calculated state at a charge of +3, though one there may be stable. It may lie far lower, so any formation energy below may be far too high, and any charge beyond those that were calculated is a guess. The perfect crystal itself may gain by the distortion that one of the defect's states sets off. As the Fermi level rises through the gap, the defect's charge goes from +1 to 0, then −1. (+1/0) lies 0.30 eV above the valence-band top and 3.72 eV below the conduction-band bottom. (0/−1) lies 3.81 eV above the valence-band top and 0.21 eV below the conduction-band bottom.", "At a charge of +1, one H atom nearby moves 1.3 Å, and then has 1 C at 1.09 Å, while 4 other H atoms move 0.9 to 1.2 Å, and 3 atoms have between them formed 1 C–N bond of 1.47 Å and 1 C–C bond of 1.59 Å. At a charge of 0, with one unpaired electron and 86% of the atoms' spin on five C, one H atom nearby moves 1.1 Å towards the site, and then has 1 C at 1.09 Å, while 4 other H atoms move 0.9 to 1.1 Å, and 3 atoms have between them formed 1 C–N bond of 1.49 Å and 1 C–C bond of 1.54 Å. At a charge of −1, one N atom nearby moves 1.5 Å, into the empty site (so that the vacancy is then on that atom's site), and then has 3 C at 1.44 to 1.49 Å.", "Formation energy, not settled: 0.61 eV with the Fermi level in mid-gap (0.31 eV at the valence-band top and 0.40 eV at the conduction-band bottom), with a chemical potential, counted from the element at 0 K, of −1.23 eV for N, in equilibrium with Br₂ gas at 1000 K and 1 bar, elemental C, solid CH₄ from the Materials Project and solid NH₄Br from the Materials Project. By these energies the crystal can't form from Br₂, Cl₂, H₂ and N₂ at 1000 K and 1 bar (−1.08 eV for Br, −1.20 eV for Cl, −0.71 eV for H and −1.03 eV for N), so, of the growths that its competing phases allow, the one that needs the least of those gases is taken, whether or not it is the best. Under the conditions that favour it least, it costs 0.20 eV more. These energies put the crystal 283 meV per atom above its competing phases of other formulas, so it is taken as level with them, which narrows the chemical potentials' range or fixes them.", "At a charge of +1 the defect can capture an electron from the conduction-band bottom, which frees 3.72 eV. Its luminescence isn't settled, since its levels aren't, so these numbers are only for information. The atoms then move, by 2.4 amu^½ Å in mass-weighted distance, and give 0.20 eV to phonons, so the emission peaks at 3.52 eV. Of that relaxation, 0.02 eV is the correction for the cell's size, mostly for the ions' polarisation beyond it. The motion and its forces are only those within the cell. By the forces that set off that motion, the phonons' mean energy is 94 meV, and so the Huang–Rhys factor is 2.1. That makes the band 0.32 eV wide at half its height in the cold, and 0.33 eV at 300 K. The two states' parabolas cross 15.8 eV up, which is the classical barrier to capture without light. Any error in HSE06's gap passes into these energies.", "At a charge of +3, +1 and 0 at least one starting structure didn't settle, or rearranged the whole cell, and is left out. It didn't settle on every site, so a lower one may have been missed.", "At a charge of −1 the vacancy has moved from the site that is named to a neighbouring one, which may be of another kind. Only the nearest neighbours are listed, so longer bonds may be left out.", "The remaining notes are on the crystal's structure and ground state.", "Its volume ends 7% smaller than in the measured structure from which it began. The calculation leaves out thermal and zero-point expansion."]}, "run_times": {"this_property": ["Our DFT code, r²SCAN single point, 2 runs (78 atoms): 12 s (12 k-points) and 40 s (56 k-points) on 16 vCPUs (Intel Xeon).", "Our DFT code, r²SCAN single point with band energies, 4 runs (78 atoms): from 16 s (24 k-points, bands at 4 k-points) to 74 s (12 k-points, bands at 59 k-points) on 16 vCPUs (Intel Xeon), summing to 2.6 min.", "Our DFT code, HSE06 single point with band energies (78 atoms, 8 k-points, bands at 4 k-points): 5.5 min on 32 vCPUs (Intel Xeon).", "Our DFT code, r²SCAN DFPT Γ-point phonons, permittivity and Born charges with their ground state (78 atoms, 12 k-points, further k-points of its own for the field's response): 4.8 min on 16 vCPUs (Intel Xeon).", "pydefect, finite-size charge corrections, 18 runs: 2 to 4 s each on 4 vCPUs (Intel Xeon), summing to 38 s.", "Its runs, timed or not, include those on the perfect crystal, and any on an element, but not those behind its hull of competing phases."]}}